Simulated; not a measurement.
{"formula": "Ba2AgTaO6", "space_group": "Fm-3m", "property": "effective masses", "method": {"name": "r²SCAN without spin–orbit coupling or phonons, as the bare bands' conductivity masses, averaged over each edge's carriers at 300 K", "program": "The DFT code and BoltzTraP2 26.3.1", "known_error": "We have no test on magnets, whose masses depend strongly on the functional."}, "notes": ["The distance to the next band is the least at one k-point, among the states within 0.1 eV of the edge.", "The masses are averaged over magnetic domains.", "Spin–orbit coupling on its heavy atoms can change the masses markedly.", "The moments are held in their order, which a real crystal may have lost at 300 K. Another order, even of nearly the same energy, can halve or double a heavy mass.", "The remaining notes are on the crystal's structure and ground state.", "r²SCAN can choose the wrong magnetic order, or give one to a crystal that really has none."], "caution": "Some of these results are doubtful; see the notes after them.", "values": {"electron_mass_mₑ": 1.2, "electron_density_of_states_mass_mₑ": 7.1, "effective_density_of_conduction_states_at_300_K_per_cm3": 4.7e+20, "distance_to_the_next_conduction_band_of_its_spin_eV": 0.0, "hole_mass_mₑ": 0.43, "hole_density_of_states_mass_mₑ": 2.8, "effective_density_of_valence_states_at_300_K_per_cm3": 1.2e+20, "distance_to_the_next_valence_band_of_its_spin_eV": 0.0}, "structure": {"cell": {"a": 8.287}, "sites": [["Ag", "4a", 0, 0, 0], ["Ba", "8c", 0.25, 0.25, 0.25], ["Ta", "4b", 0.5, 0.5, 0.5], ["O", "24e", 0.2615, 0, 0]], "relaxed_in": "r²SCAN", "starting_structure": "a calculated one from the Alexandria database"}, "ground_state": {"method": "r²SCAN", "program": "dft", "energy_above_hull_meV_per_atom": 59, "magnetic_order": "antiferromagnetic"}, "notes_on_the_results": {"notes": ["Two bands of one spin meet at the valence top.", "The gap of these bands, 0.63 eV, is well under HSE06's, 1.69, so their edges may be other states than the real ones, or have other shapes.", "The magnetic cell is twice as large as the crystal's primitive cell. That folds the bands, so the next band can be the same one, brought from another wavevector.", "The remaining notes are on the crystal's structure and ground state.", "Without a U, the gap in r²SCAN of a compound with moments on an open d shell can be several times too narrow."]}, "run_times": {"this_property": ["r²SCAN single point with band energies, 7 runs (20 atoms, 196 k-points, spin-polarised): from 18 s (bands at 28 k-points) to 65 s (bands at 258 k-points) on 16 vCPUs (AMD EPYC), summing to 5.3 min.", "BoltzTraP2, band interpolation and Boltzmann transport (20 atoms, 10 bands, 691 irreducible k-points): 30 s on 4 vCPUs (AMD EPYC).", "Together these used 87 vCPU-minutes."]}}